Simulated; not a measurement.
{"formula": "Sr3Ga2O6", "space_group": "I4/mmm", "property": "point defect", "of": {"defect": "Ga on Sr's site", "site": ["Sr", "2a", 0, 0, 0]}, "method": {"name": "r²SCAN supercell at one k-point, searched from several starting structures in PBEsol, relaxed in VASP, given its energies by single points in our DFT code, corrected for its size, and set against HSE06's band edges", "program": "VASP 6.6.1 for the supercells' structures, with our DFT code for their energies, our DFT code for the band edges and the permittivity, and pydefect 0.10.1 for the correction", "known_error": "This sort of defect wasn't checked systematically, but donors' levels deeper than 0.1 eV were 0.4 eV from measured ones on average, and anion vacancies' 0.6 eV; formation energies were 0.5 eV off for Schottky and Frenkel pairs, nearly all in halides, and a like calculation of neutral oxygen vacancies was 0.8 eV off. All those tests but the oxygen vacancies' had VASP's energies for the supercells, and not our DFT code's. The cells weren't relaxed again in our DFT code, which would usually change the energies only slightly."}, "notes": ["Charges from +1 to −1 were calculated, in a supercell of 99 atoms whose images lie 11.6 Å apart. There, at one mean-value k-point, away from Γ, VASP relaxed twelve defect structures with PBEsol, and then, with r²SCAN, the best at each charge that the defect held. A relaxation stops, often at its first step in the second functional, once it is predicted to gain under 4 meV more in the first or 8 meV in the second, and that gain is counted. One that runs out of steps may have up to 50 meV left. The size correction (after Kumagai and Oba) uses a static permittivity of 11.2 to 17.3 by axis. Of two sites it is on the one that is lowest at a charge of +1, by 0.72 eV in PBEsol. Its other charges were started only there, and on another site its levels may differ.", "The remaining notes are on the crystal's structure and ground state.", "The gap in r²SCAN is typically 20 to 30% too narrow, by our tests."], "caution": "Some of these results are doubtful; see the notes after them.", "structure": {"cell": {"a": 3.851, "c": 20.169}, "sites": [["Sr", "2a", 0, 0, 0], ["Sr", "4e", 0, 0, 0.1816], ["Ga", "4e", 0, 0, 0.3962], ["O", "4e", 0, 0, 0.3037], ["O", "8g", 0, 0.5, 0.0845]], "relaxed_in": "r²SCAN", "starting_structure": "a calculated one from the Open Quantum Materials Database"}, "values": {"host_band_gap_eV": 2.85, "stable_charges": [1, 0], "transition_levels": [{"charges": "+1/0", "above_valence_band_eV": 2.83, "below_conduction_band_eV": 0.02, "kind": "shallow donor"}], "formation_energy_with_fermi_level_at_valence_band_top_eV": {"+1": -0.42, "0": 2.4}, "formation_energy_with_fermi_level_in_mid_gap_eV": 1.0, "growth_for_these_energies": {"favours_the_defect": "most", "chemical_potentials_from_elements_at_0_K_eV": {"Ga": -0.06, "Sr": -2.17}, "in_equilibrium_with": ["the phases into which the crystal would decompose, in its place", "solid Sr₄Ga₂O₇ (structure by analogy)", "solid Sr₂Ga₂O₅ from the Materials Project", "solid SrGa₄ from the Materials Project"]}, "opposite_growth": {"chemical_potentials_from_elements_at_0_K_eV": {"Ga": -4.08, "Sr": -4.85}, "in_equilibrium_with": ["the phases into which the crystal would decompose, in its place", "O₂ gas at 1000 K and 1 bar", "solid Sr₄Ga₂O₇ (structure by analogy)", "solid Sr₂Ga₂O₅ from the Materials Project"], "adds_to_formation_energy_eV": 1.34}}, "ground_state": {"method": "r²SCAN", "program": "our DFT code", "energy_above_hull_meV_per_atom": 16, "magnetic_order": "none"}, "notes_on_the_results": {"notes": ["Aligned by the mean electrostatic potential, HSE06's valence-band top lies 0.83 eV below r²SCAN's, and its conduction-band bottom 0.26 eV above r²SCAN's, whose gap is 1.75 eV with the supercell's settings. Unless it is said below, a deep level stays put while those edges move, so its depth changes by that edge's shift.", "The formation energies and levels are from single points in our DFT code with r²SCAN, at the same k-point, on the structures that VASP relaxed: the perfect cell's and the defect's at charges of +1 and −1. The elements' energies are our DFT code's too, as the chemical potentials are. The structures, the spins, the orbitals that decide which states count and the band masses are VASP's. So are r²SCAN's own gap and band edges above.", "The level (+1/0) is shallow: no deeper state of its electron was found by a search that began in PBEsol, and a hydrogen-like model with a calculated band mass of 0.39 free-electron masses binds it by roughly 0.024 eV.", "At a charge of +1, it has 5 O at 1.96 to 2.76 Å, where Sr had 8 O at 2.57 Å (of which 3 O are now 2.78 Å away).", "These energies put the crystal 16 meV per atom above its competing phases of other formulas, which is within the functional's error, so it is taken as level with them, which narrows the chemical potentials' range or fixes them.", "With the Fermi level at the valence-band top, the formation energy is 6.19 eV at a charge of −1. By these runs that charge is never stable, and in a larger cell the defect may not keep it.", "O₂ is taken as no richer than at 1000 K and 1 bar, and all else is at 0 K. With the Fermi level less than 0.42 eV above the valence-band top its energy is below zero, so it would form until it had pushed the Fermi level back.", "Only the nearest neighbours are listed, so longer bonds may be left out. HSE06 often makes so wide a gap too narrow, by a few tenths of an eV or, in the widest, by over 2 eV, so levels may lie further from one edge or both than is given, and one just inside the true gap may be missed. The edges' error also passes into the formation energies of charged states, and of those with a shallow or localised carrier."]}, "run_times": {"this_property": ["Our DFT code, r²SCAN single point, 4 runs: from 7 s (11 atoms, 72 k-points) to 2.4 min (99 atoms, 1 k-point) on 4 vCPUs, summing to 6.8 min.", "Our DFT code, HSE06 single point with band energies (11 atoms, 72 k-points, bands at 1 k-point): 27 s on 16 vCPUs (AMD EPYC).", "Our DFT code, r²SCAN single point with band energies (11 atoms, 144 k-points, bands at 4 k-points): 6 s on 4 vCPUs (AMD EPYC).", "Our DFT code, r²SCAN DFPT Γ-point phonons, permittivity and Born charges with their ground state (11 atoms, 100 k-points, further k-points of its own for the field's response): 22 s on 16 vCPUs (AMD EPYC).", "pydefect, finite-size charge corrections, 12 runs: 2 s each on 4 vCPUs, summing to 24 s.", "Its runs, timed or not, include those on the perfect crystal, and any on an element, but not those behind its hull of competing phases."]}}